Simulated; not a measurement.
{"formula": "MgZnTe2", "space_group": "P-4m2", "property": "point defect", "of": {"defect": "Te on Zn's site"}, "method": {"name": "HSE06 supercell at one k-point, with the atoms held where r²SCAN+rVV10 left them after a search in PBEsol, and corrected for its size", "program": "VASP 6.6.1, with our DFT code for the band gap and the permittivities, and pydefect 0.10.1 for the correction"}, "notes": ["Charges from +4 to −2 were calculated, in a supercell of 48 atoms whose images lie 11.7 Å apart. There, at one mean-value k-point, away from Γ, VASP relaxed 26 defect structures with PBEsol, and then, with r²SCAN+rVV10, the best at each charge that the defect held. A relaxation stops, often at its first step in the second functional, once it is predicted to gain under 4 meV more in the first or 8 meV in the second, and that gain is counted. One that runs out of steps may have up to 50 meV left. The size correction (after Kumagai and Oba) uses a static permittivity of 8.6 to 8.8 by axis.", "Only the nearest neighbours are listed, so longer bonds may be left out.", "The remaining notes are on the crystal's structure and ground state.", "The gap in r²SCAN+rVV10 is typically 20 to 30% too narrow, by our tests.", "With spin–orbit coupling a gap in r²SCAN+rVV10 is usually too narrow, so it needn't be nearer the real one than the gap without."], "caution": "Some of these results are doubtful; see the notes after them.", "values": {"host_band_gap_eV": 2.54, "stable_charges": [2, 1, 0, -2], "further_charges_may_be_stable": true, "transition_levels": [{"charges": "+2/+1", "above_valence_band_eV": 0.28, "below_conduction_band_eV": 2.27}, {"charges": "+1/0", "above_valence_band_eV": 0.61, "below_conduction_band_eV": 1.94}, {"charges": "0/-2", "above_valence_band_eV": 1.59, "below_conduction_band_eV": 0.95}]}, "structure": {"cell": {"a": 4.409, "c": 6.319}, "sites": [["Mg", "1a", 0, 0, 0], ["Zn", "1c", 0.5, 0.5, 0.5], ["Te", "2g", 0, 0.5, 0.2651]], "relaxed_in": "r²SCAN+rVV10", "starting_structure": "a calculated one, made by putting other elements into a structure from the Materials Project or the Crystallography Open Database and relaxing it with the learned potential PET-OMat"}, "ground_state": {"method": "r²SCAN+rVV10", "program": "our DFT code", "energy_above_hull_meV_per_atom": 21, "magnetic_order": "none"}, "notes_on_the_results": {"notes": ["VASP then ran HSE06 on five of the defect's structures and on the perfect cell, with the atoms held. Those are the states that were stable in r²SCAN or might become so, and the hybrid hasn't tested any other charge. The valence-band top is the perfect cell's highest level, moved by r²SCAN's step from its k-point to the true top, and the gap of 2.5 eV is HSE06's by our DFT code. These values leave out spin–orbit coupling, which narrows the ground state's gap by 0.26 eV.", "As the Fermi level rises through the gap, the defect's charge goes from +2 to +1, then 0, then −2. (+2/+1) lies 0.28 eV above the valence-band top and 2.27 eV below the conduction-band bottom. (+1/0) lies 0.61 eV above the valence-band top and 1.94 eV below the conduction-band bottom. (0/−2) lies 1.59 eV above the valence-band top and 0.95 eV below the conduction-band bottom. It takes more than one electron at once, but there the charge −1 lies 0.09 eV higher, so near that a negative U isn't shown.", "Counting from the valence-band top, the study from r²SCAN+rVV10's energies, in the same gap, has (+2/+1) at 0.24 eV; (+1/0) at 0.66 eV; (0/−2) at 1.56 eV.", "At a charge of +2, it has 4 Te at 2.95 Å, where Zn had 4 Te at 2.66 Å. At a charge of +1, with one unpaired electron and 87% of the atoms' spin on two Te, it has 4 Te at 2.90 to 3.34 Å, where Zn had 4 Te at 2.66 Å, and lies 0.6 Å off the site. At a charge of 0, it has 3 Te at 2.90 to 2.96 Å, where Zn had 4 Te at 2.66 Å (of which 1 Te is now 3.68 Å away), and lies 1.0 Å off the site. At a charge of −2, it has 2 Mg at 2.84 Å and 2 Te at 2.86 to 3.08 Å, where Zn had 4 Te at 2.66 Å (of which 2 Te are now 3.81 to 3.86 Å away), and lies 1.8 Å off the site, and one Te atom has moved 1.5 Å away from the defect's site.", "That near the valence-band top, and at so high a charge, (+2/+1) may not lie in the gap at all, given the error of the correction for the cell's size.", "HSE06 often makes so wide a gap too narrow, by a few tenths of an eV or, in the widest, by over 2 eV, so levels may lie further from one edge or both than is given, and one just inside the true gap may be missed.", "The remaining notes are on the crystal's structure and ground state.", "Another structure of this formula, one from Alexandria in space group I-42d, lies 6 meV per atom below the crystal."], "on_the_method": {"known_error": "This sort of defect wasn't checked systematically, but donors' levels deeper than 0.1 eV were 0.3 eV from measured ones on average, and anion vacancies' 0.5 eV."}}, "run_times": {"this_property": ["Our DFT code, r²SCAN single point, 2 runs (4 atoms): 5 s (72 k-points) and 7 s (294 k-points) on 4 vCPUs (AMD EPYC).", "Our DFT code, r²SCAN single point with band energies, 2 runs (4 atoms, 72 k-points): 5 s (bands at 10 k-points) and 9 s (bands at 63 k-points) on 4 vCPUs (AMD EPYC).", "Our DFT code, HSE06 single point with band energies (4 atoms, 72 k-points, bands at 2 k-points): 29 s on 16 vCPUs (AMD EPYC).", "Our DFT code, r²SCAN single point with band energies (4 atoms, 245 k-points, bands at 4 k-points): 4 s on 4 vCPUs (Intel Xeon 6975P-C).", "Our DFT code, r²SCAN DFPT Γ-point phonons, permittivity and Born charges with their ground state (4 atoms, 108 k-points, 256-point k-mesh for the density and further k-points of its own for the field's response): 42 s on 4 vCPUs (Intel Xeon 6975P-C).", "pydefect, finite-size charge corrections, 29 runs: 2 to 3 s each on 4 vCPUs (AMD EPYC), summing to 71 s.", "Its runs, timed or not, include those on the perfect crystal, and the semilocal search for the defect's structures."]}}